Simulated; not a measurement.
{"formula": "La5Rh15B4", "space_group": "P4/mmm", "property": "plasma frequency and Fermi velocity", "method": {"name": "r²SCAN", "program": "The DFT code and BoltzTraP2 26.3.1", "known_error": "In our tests on 28 metals, its plasma frequencies missed the measured ones by 13% in the median and were mostly too high, most of all in the magnets Fe and FeSn, at 1.7 and 2.6 times the measured."}, "notes": ["BoltzTraP2 interpolated the bands from 6864 irreducible k-points. The sums over the Fermi surface are at 300 K, without spin–orbit coupling. The plasma frequency is Drude's, unscreened. All electrons are taken to have one mean free path λ, which isn't calculated. Correlations that make electrons heavier are left out.", "These are the figures of the magnetic order that is given, and can change much with that order."], "caution": "The crystal's structure or ground state is in some doubt; see the notes after the results.", "values": {"plasma_frequency_eV": 3.21, "rms_fermi_velocity_1e5_m_per_s": 2.87, "resistivity_times_mean_free_path_1e-16_ohm_m2": 15.7, "lowest_plasma_frequency_eV": 2.44, "highest_plasma_frequency_eV": 3.53, "resistivity_times_mean_free_path_along_best_axis_1e-16_ohm_m2": 12.7, "resistivity_times_mean_free_path_along_worst_axis_1e-16_ohm_m2": 30.3, "spin_polarisation_of_current_percent": -9}, "structure": {"cell": {"a": 4.26, "c": 20.833}, "sites": [["La", "1a", 0, 0, 0], ["La", "2g", 0, 0, 0.2025], ["La", "2g", 0, 0, 0.4047], ["Rh", "1c", 0.5, 0.5, 0], ["Rh", "2e", 0, 0.5, 0.5], ["Rh", "2h", 0.5, 0.5, 0.2052], ["Rh", "2h", 0.5, 0.5, 0.4104], ["Rh", "4i", 0, 0.5, 0.1016], ["Rh", "4i", 0, 0.5, 0.3034], ["B", "2h", 0.5, 0.5, 0.103], ["B", "2h", 0.5, 0.5, 0.3116]], "relaxed_in": "r²SCAN", "starting_structure": "a calculated one from the Materials Project"}, "ground_state": {"method": "r²SCAN", "program": "dft", "energy_above_hull_meV_per_atom": 33, "magnetic_order": "ferromagnetic", "kind_of_order_is_decided_in_this_method": false}, "notes_on_the_results": {"notes": ["The plasma frequency is 3.53 eV in the ab plane and 2.44 along c, with a root mean square of 3.21.", "The resistivity times λ is 12.7 × 10⁻¹⁶ Ω m² in the ab plane and 30.3 along c, with a harmonic mean of 15.7.", "The mean plasma frequency is 2.16 eV for the majority spin and 2.38 eV for the minority spin, which add in squares. In these sums the two spins have 0.33 and 0.43 states per eV and atom, with root-mean-square velocities of 2.92 and 2.83 × 10⁵ m/s. With one relaxation time, the current's spin polarisation is 9%, in favour of the minority spin.", "The remaining notes are on the crystal's structure and ground state.", "The magnetic order is undecided, since the lowest states are too close to rank with confidence. DFT often gives a metal weak moments that the real one lacks, so this one's may not be real."]}, "run_times": {"this_property": ["r²SCAN single point with band energies, 56 runs (24 atoms, 256 k-points, spin-polarised): from 50 s (bands at 274 k-points) to 4.0 min (bands at 253 k-points) on 16 vCPUs, summing to 2.1 h.", "BoltzTraP2, band interpolation and Boltzmann transport, 6 runs (24 atoms): from 5 s (29 bands, 40 irreducible k-points) to 55 s (29 bands, 2,530 irreducible k-points) on 4 vCPUs (Intel Xeon), summing to 93 s.", "BoltzTraP2, band interpolation and Boltzmann transport (24 atoms, 29 bands, 6,864 irreducible k-points): 5.3 min on 32 vCPUs (AMD EPYC).", "Together these used 36 vCPU-hours."]}}